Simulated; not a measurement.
{"property": "core-level binding energies and their shifts (XPS)", "surface": "bare Mo(110)", "species": "WF6 (tungsten hexafluoride), adsorbed whole. Its W is bonded to 1 Mo of the surface; 3 of its F are each bonded to 1 Mo of the surface; 2 of its F are each bonded to 2 Mo of the surface.", "structure_from": "r²SCAN+rVV10 in our DFT code relaxed it, after a search with a learned potential. It's the lowest structure found in which the adsorbate stays whole, but the search also met a lower product of a reaction. In that functional it lies at -2.85 eV from the clean slab and the free adsorbate.", "series": ["Core levels after adsorption of compounds of W on bare Mo(110), changing the ligands", "Core levels after adsorption of the compounds MF6 on bare Mo(110), changing the central atom M", "Core levels after adsorption of WF6 on the close-packed faces of bare metals, changing the metal", "Core levels after adsorption of WF6 on the metals, nitrides and oxides that meet in selective deposition, changing the surface"], "slab": "The slab was cut from the bulk crystal, with 4 atomic layers. The lowest 2 are held at the bulk's places. Here its cell has 64 Mo, W and 6 F in all, on 1.12 nm², which makes 0.89 of the added species per nm².", "definition": "A binding energy is the energy that takes one electron out of that atom's core shell, with the other electrons relaxed and the nuclei held, as in the main line of an X-ray photoelectron spectrum (XPS). It counts from the Fermi level. For a shift from a gas, the clean face's work function is added. A shift is this line less the other, so that a positive one is a higher binding energy. Its initial-state part is the change in the depth of the shell's Kohn–Sham level without a hole, and its final-state part is the rest, which is negative where the hole is better screened. Satellites, multiplets and vibrations are left out.", "method": "Plane-wave PAW DFT in VASP 6.6.1, in r²SCAN, RPBE and PBEsol, all on that one structure, with a cutoff of 450 eV, real-space projectors, Gaussian smearing of 0.15 eV, a Γ-centred 3×3 mesh, and the Coulomb kernel cut off across the vacuum. The PAW files are Mo_sv, W_sv_GW and F. Each energy is the difference of two self-consistent total energies, with and without the hole (ΔSCF). The hole is spherical and has no spin, and the rest of the core is frozen. The runs have no spin. The electron goes to the Fermi level. Our own classical correction, for a charge and its mirror image with the calculated dipole, takes out the repulsion of the hole's periodic images. Charges are Bader's, from critic2, and count the hole's own. They're only a rough guide to a shift, since a hole makes its atom's basin swell, and the border between two atoms of one element moves easily. So a species' gain of Bader electrons overstates what the hole draws from the slab, most of all where its atom is bonded to the surface. A bond here is a distance within about 0.4 Å of the sum of two covalent radii.", "scale": "The calculation gives only differences, so each functional is made to match one measured line of each element, which no shift depends on: W 4f7/2 at 31.4 eV from the Fermi level in tungsten (as given by the X-Ray Data Booklet); F 1s at 694.31 eV in HF gas (as given by Beach, 1985); Mo 3d5/2 at 227.9 eV from the Fermi level in molybdenum (as given by the X-Ray Data Booklet).", "known_errors": "Our lab check was on faces of metals, clean and with atoms or small molecules. r²SCAN missed 19 measured shifts of the substrate's own top atoms by 0.07 eV on average, or 20% of their mean size (RPBE by 0.06 eV and PBEsol by 0.06 eV), and by 0.1 at most, and had the right sign in 15 of the 15 of 0.2 eV or more. It missed 34 binding energies by 0.20 eV on average, or 0.05% (RPBE by 0.26 eV and PBEsol by 0.27 eV), and by 0.7 at most. In a change of those from one species or surface to another it missed by 0.29 eV, or 23% of the changes' mean size. That met our own marks. It had no case like this one, with such a species on this sort of substrate, so these values' errors may be larger. A transition metal's own line in a compound is less sure: r²SCAN missed 6 measured shifts of Ti, Cr, Fe and Co between gases by 0.45 eV on average, or 18% (HSE06 by 0.30 eV). The scale of W is set in a metallic crystal, and carries over to other materials less well. On such scales r²SCAN's binding energies of gases were off from measurements by -0.1 to +0.1 eV for Sn, -1.2 to -0.3 eV for Ti, -1.1 to -0.3 eV for Cr, +0.3 to +0.4 eV for Fe and +0.2 to +0.9 eV for Co (at most 0.3%), and no other element was tested. A distance between such a line and another element's has that error too, and shifts between like compounds should be surer. On the molecules by which we chose the PAW files, r²SCAN's shifts differed on average from those of all-electron PySCF, whose whole core relaxes, by 0.07 eV for W (1%; 4 molecules; 0.03 eV in the final-state part alone), 0.03 eV for F (3%; 8 molecules; 0.01 eV in the final-state part alone) and 0.17 eV for Mo (3%; 4 molecules; 0.04 eV in the final-state part alone). In tests on Al, Cu or Ru, a line moved by 0.02 eV on average and 0.07 at most with the holes twice as far apart, at the same coverage (6 holes, in PBEsol); by 0.01 eV on average and 0.02 at most with a finer k-mesh (6 holes, in PBEsol); by 0.04 eV on average and 0.14 at most with a cutoff of 600 eV and exact projectors (6 holes, in r²SCAN). At the top of a tall species the holes' distance moved one by 0.11 eV. No thicker slab of a metal was tested. No shift of a surface species from a free molecule was checked against measurements, and such a one also has the error of the face's vacuum level. The lines are for this coverage, and include the field of the species in the other cells. In three PBEsol tests outside metals, a quarter of the coverage moved a line by 0.14 to 0.37 eV, or 14 to 27% of the species' change to the vacuum level. A line also depends on its structure: bonds 0.02 Å shorter moved one molecule's Hf 4f by 0.22 eV.", "doubts_on_the_structure": ["It counts as whole, but has 2 W–F bonds stretched by over 18%, and so has gone part of the way to a reaction."], "substrate": {"about": "Its own lines are of a hole in a supercell of 64 atoms of the bulk crystal, at the slab's calculated lattice. The scales' crystals have lattices of their own, so even a pure metal's line can differ a little from the one that sets its scale.", "binding_energy_eV": {"Mo 3d5/2": {"r²SCAN": 227.9, "RPBE": 227.9, "PBEsol": 227.9}}, "clean_face's_work_function_eV": {"r²SCAN": 4.63, "RPBE": 4.45, "PBEsol": 4.74}, "work_function_with_the_species_in_r²SCAN_eV": 5.42}, "lines": [{"line": "W 4f7/2", "atom": "W1", "which_is": "W in WF6, bonded to 6 F, and to Mo of the surface", "atoms_like_it_with_itself": 1, "bond_lengths_ang": {"F": [1.9, 1.97, 1.98, 1.98, 2.23, 2.25], "surface Mo": [2.49]}, "height_over_the_clean_face's_outermost_heavy_atom_ang": 2.1, "binding_energy_eV": {"r²SCAN": 33.51, "RPBE": 33.42, "PBEsol": 33.39}, "shifts": [{"from": "free WF6's W bonded to 6 F", "eV": {"r²SCAN": -7.73, "RPBE": -7.32, "PBEsol": -7.05}, "initial-state_part_in_r²SCAN_eV": -3.41, "final-state_part_in_r²SCAN_eV": -4.32}], "in_r²SCAN": {"bader_charge_without_and_with_the_hole_e": [2.11, 1.73], "species'_gain_of_bader_electrons_with_the_hole": 1.22, "correction_for_the_hole's_images_already_included_eV": 0.0}}, {"line": "F 1s", "atom": "F2", "which_is": "F in WF6, bonded to W, and to 2 Mo of the surface", "atoms_like_it_with_itself": 2, "bond_lengths_ang": {"W": [2.25], "surface Mo": [2.23, 2.32]}, "height_over_the_clean_face's_outermost_heavy_atom_ang": 1.8, "binding_energy_eV": {"r²SCAN": 684.17, "RPBE": 684.12, "PBEsol": 684.26}, "shifts": [{"from": "free WF6's F bonded to W", "eV": {"r²SCAN": -4.59, "RPBE": -4.57, "PBEsol": -4.34}, "initial-state_part_in_r²SCAN_eV": -1.43, "final-state_part_in_r²SCAN_eV": -3.16}], "in_r²SCAN": {"bader_charge_without_and_with_the_hole_e": [-0.72, -0.07], "species'_gain_of_bader_electrons_with_the_hole": 0.54, "correction_for_the_hole's_images_already_included_eV": 0.0}}, {"line": "F 1s", "atom": "F3", "which_is": "F in WF6, bonded to W, and to Mo of the surface", "atoms_like_it_with_itself": 3, "bond_lengths_ang": {"W": [1.98], "surface Mo": [2.2]}, "height_over_the_clean_face's_outermost_heavy_atom_ang": 2.3, "binding_energy_eV": {"r²SCAN": 684.74, "RPBE": 684.72, "PBEsol": 684.84}, "shifts": [{"from": "free WF6's F bonded to W", "eV": {"r²SCAN": -4.03, "RPBE": -3.97, "PBEsol": -3.76}, "initial-state_part_in_r²SCAN_eV": -1.14, "final-state_part_in_r²SCAN_eV": -2.89}], "in_r²SCAN": {"bader_charge_without_and_with_the_hole_e": [-0.68, -0.03], "species'_gain_of_bader_electrons_with_the_hole": 0.64, "range_of_the_like_atoms'_initial-state_shifts_from_this_one_eV": [0.0, 0.27], "correction_for_the_hole's_images_already_included_eV": -0.01}}, {"line": "F 1s", "atom": "F4", "which_is": "F in WF6, bonded to W", "atoms_like_it_with_itself": 1, "bond_lengths_ang": {"W": [1.9]}, "height_over_the_clean_face's_outermost_heavy_atom_ang": 3.9, "binding_energy_eV": {"r²SCAN": 683.4, "RPBE": 683.53, "PBEsol": 683.58}, "shifts": [{"from": "free WF6's F bonded to W", "eV": {"r²SCAN": -5.36, "RPBE": -5.17, "PBEsol": -5.02}, "initial-state_part_in_r²SCAN_eV": -2.7, "final-state_part_in_r²SCAN_eV": -2.66}], "in_r²SCAN": {"bader_charge_without_and_with_the_hole_e": [-0.62, 0.02], "species'_gain_of_bader_electrons_with_the_hole": 0.87, "correction_for_the_hole's_images_already_included_eV": -0.09}}, {"line": "Mo 3d5/2", "atom": "Mo5", "which_is": "surface Mo bonded to 10 Mo, and to 2 F and W of the species", "atoms_like_it_with_itself": 1, "bond_lengths_ang": {"Mo": "2.61 to 3.33", "species F": [2.32, 2.32], "species W": [2.49]}, "height_over_the_clean_face's_outermost_heavy_atom_ang": -0.1, "binding_energy_eV": {"r²SCAN": 227.91, "RPBE": 227.88, "PBEsol": 227.88}, "shifts": [{"from": "the substrate's own line", "eV": {"r²SCAN": 0.01, "RPBE": -0.02, "PBEsol": -0.01}, "initial-state_part_in_r²SCAN_eV": 0.05, "final-state_part_in_r²SCAN_eV": -0.04}], "in_r²SCAN": {"bader_charge_without_and_with_the_hole_e": [0.26, -0.19], "correction_for_the_hole's_images_already_included_eV": 0.0}}, {"line": "Mo 3d5/2", "atom": "Mo6", "which_is": "surface Mo bonded to 10 Mo, and to F of the species", "atoms_like_it_with_itself": 5, "bond_lengths_ang": {"Mo": "2.69 to 3.33", "species F": [2.18]}, "height_over_the_clean_face's_outermost_heavy_atom_ang": 0.1, "binding_energy_eV": {"r²SCAN": 227.91, "RPBE": 227.89, "PBEsol": 227.89}, "shifts": [{"from": "the substrate's own line", "eV": {"r²SCAN": 0.01, "RPBE": -0.01, "PBEsol": 0.0}, "initial-state_part_in_r²SCAN_eV": 0.13, "final-state_part_in_r²SCAN_eV": -0.12}], "in_r²SCAN": {"bader_charge_without_and_with_the_hole_e": [0.23, -0.21], "range_of_the_like_atoms'_initial-state_shifts_from_this_one_eV": [-0.03, 0.02], "correction_for_the_hole's_images_already_included_eV": 0.0}}], "agreement_of_the_functionals": {"shifts_whose_sign_they_agree_on": 4, "shifts_whose_sign_they_disagree_on": 0, "other_shifts_within_0.1_eV_of_zero_in_one_or_more": 2, "their_mean_span": "0.26 eV, or 7% of the shifts' mean size"}, "clean_face's_top_atoms'_binding_energies_in_r²SCAN_eV": ["Mo bonded to 10 Mo, 0.0 Å deep: 227.71", "Mo bonded to 14 Mo, 2.1 Å deep: 228.03"], "structure": {"about": "In Å, with z along the outward normal. The atoms with lines are numbered, and the rest of the species and the slab's nearest atoms follow.", "cell_ang": [[10.891, 0.0, 0.0], [-3.63, 10.268, 0.0], [0.0, 0.0, 21.0]], "atoms": ["W1 0.00 0.00 0.00", "F2 2.06 0.85 -0.24", "F3 -1.83 0.75 0.18", "F4 0.35 0.48 1.81", "Mo5 0.74 1.03 -2.14", "Mo6 -1.19 -1.69 -2.00", "F 0.12 2.22 -0.24", "F 1.32 -1.47 0.18", "F -1.13 -1.61 0.18", "Mo 1.51 -1.65 -2.01", "Mo -2.05 0.87 -2.01", "Mo 3.41 0.89 -2.01", "Mo -0.29 3.51 -2.01", "Mo 1.60 2.26 -4.27", "Mo -2.07 -2.94 -4.22", "Mo -0.25 -0.36 -4.23", "Mo -3.91 -1.65 -2.10", "Mo -0.25 -4.24 -2.10", "Mo -1.14 2.21 -4.21", "Mo 2.47 -0.34 -4.21", "Mo 2.51 3.55 -2.18", "Mo -2.97 -4.21 -2.10", "Mo 0.65 -2.91 -4.21", "Mo -2.96 -0.36 -4.21"]}, "run_times": ["the ground state of a slab in VASP, in PBEsol and then RPBE and then r²SCAN (71 atoms): 2,420 s on 16 vCPUs (AMD EPYC).", "a core hole of a slab in VASP, in PBEsol and then RPBE and then r²SCAN, 6 runs (71 atoms): 3,213 to 4,672 s each on 16 vCPUs (AMD EPYC, Intel Xeon)."]}